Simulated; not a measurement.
{"formula": "Nb2Be17", "space_group": "R-3m", "property": "surface energy and work function", "of": {"face": "(1 0 -1 1)", "terminations": ["Be, with 4 Be at 0.54 Å beneath it as cut", "Be, with 2 Be at 0.73 Å beneath it as cut"]}, "method": {"name": "r²SCAN on a slab", "program": "dft", "known_error": "In our r²SCAN tests, work functions were 0.2 eV too low on average and up to 0.7 (37 faces of 16 crystals), and five elements' mean surface energies within 21% of measurement; compounds' are untested."}, "notes": ["The surface stress is rough: in our test on one face of a metal, it went from 0.8 to 1.9 N/m with the mesh and the thickness.", "The cut breaks 65.2 Be–Be (2.11 to 2.41 Å) and 22.8 Nb–Be (2.59 to 2.82 Å) bonds per nm², for the two new faces together.", "The slab's two sides differ, so its energy and stress are their means, and any pair of numbers is in the order of the terminations.", "The slab is bare and stoichiometric. A learned potential (PET-OMat) chose its cut and starting positions, from which r²SCAN relaxed it, with its middle held. A reconstruction may have been missed, and no other thickness was tried."], "values": {"mean_surface_energy_J_per_m2": 2.69, "work_function_eV": [4.71, 4.83], "mean_tensile_surface_stress_averaged_over_directions_N_per_m": 1.7, "outer_atoms_move_out_from_slab_middle_A": [{"Be": -0.16}, {"Be": -0.2}]}, "structure": {"cell": {"a": 7.368, "c": 10.727}, "sites": [["Nb", "6c", 0, 0, 0.34], ["Be", "6c", 0, 0, 0.0989], ["Be", "9d", 0.5, 0, 0.5], ["Be", "18f", 0.2943, 0, 0], ["Be", "18h", 0.1641, 0.8359, 0.489]], "relaxed_in": "r²SCAN", "starting_structure": "a calculated one from the Materials Project", "slab": {"atoms": 38, "thickness_A": 11.0, "surface_cell": {"a": 5.56, "b": 5.56, "gamma": 97.0}}}, "ground_state": {"method": "r²SCAN", "program": "dft", "energy_above_hull_meV_per_atom": 0, "magnetic_order": "none"}, "notes_on_the_results": {"notes": ["Another cut of this face gives 2.7 J/m², as the mean of its two sides."]}, "run_times": {"this_property": ["The learned potential PET-OMat, first guess at the structure, which DFT may not use (19 atoms): 10 s on 4 vCPUs (AMD EPYC).", "The learned potential PET-OMat, screening and relaxations of candidate slabs, 4 runs: from 37 s (at most 112 atoms, 1 face) to 2.4 min (at most 112 atoms, 10 faces) on 16 vCPUs, summing to 5.7 min.", "r²SCAN relaxation in a fixed cell, 4 runs (cell with vacuum): from 18 s (57 atoms, 25 k-points, 5 steps) to 58 s (76 atoms, 28 k-points, 7 steps) on 16 vCPUs (AMD EPYC), summing to 2.4 min.", "r²SCAN single point, 8 runs: from 13 s (57 atoms, 64 k-points, cell with vacuum) to 64 s (76 atoms, 50 k-points, cell with vacuum) on 16 vCPUs (AMD EPYC), summing to 3.8 min.", "Together these used 3.2 vCPU-hours.", "These runs were for 4 cuts of its faces together."]}}